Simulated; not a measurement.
{"capacitor": "A film of polar (Pca2₁) Hf₀.₅Zr₀.₅O₂ (001), 8 cation planes thick, at the polar bulk's lattice, on Ti-ended TiN(111) and under W(110)", "model": "It's a periodic stack at 0 K, which starts as one domain with abrupt, coherent interfaces, though the search may move their outermost anions. The two electrodes' slabs touch across the cell's boundary, which shorts the capacitor. The cell's area is 79.2 Å², each plane has 6 of the film's cations, and the electrodes are strained onto it. The alloy is one ordered arrangement, with the same composition in every layer, so its gap can differ from a random alloy's. Unless a change is named, the film starts stoichiometric, with each face ending in half of a plane of O, one for each outermost cation. Polarisation is counted from the cubic fluorite's, with every O kept between its two planes of cations.", "method": "Plane-wave PAW DFT in VASP 6.6.1 at 520 eV, with 2 irreducible k-points, Gaussian smearing of 0.15 eV and no spin. For each face the learned potential PET-MAD proposed structures, from a basin-hopping search of the registry and the outermost atoms' places, at one orientation of the electrode. Where it found several low ones, they were ranked by three DFT steps each, in a film of 6 cation planes whose middle was held as in the bulk. PET-MAD alone chose the two electrodes' registry on each other. The whole stack's atoms and its third cell vector were then relaxed in r²SCAN+rVV10, with PET-MAD proposing the steps. Every other method is a single point on that structure. A barrier is the distance from the Fermi level to the film's band edge, extrapolated to its outermost cations along the straight line of the electrostatic potential at its middle's atoms, whose slope is the field. In a polar (001) fluorite that line is fitted with a tail from each face, which falls to 31% a plane, so its field is the one that the middle would have without the faces' distortions. r²SCAN+rVV10's edges are those of a crystal that repeats the film's middle, on a Γ-centred mesh and without spin–orbit coupling. Each other method's edges are those, moved by its difference from r²SCAN+rVV10 in the bulk. r²SCAN+rVV10, PBEsol, LDA and RPBE, whose gaps are too small, are each self-consistent in the whole stack, as is TASK, whose gap is wider. The values with HSE06's edges keep r²SCAN+rVV10's potential and Fermi level in the stack. The polarisation is the Berry phase of the crystal that repeats the middle, and the displacement field adds the electrons' response to the film's field, by PBEsol's optical permittivity. A layer's offset is null where it lacks a fifth or more of the bulk's anions. A contact is a pair within 1.2 times the sum of its covalent radii, and isn't a bond where anions lie between two metals.", "known_errors": "These ideal interfaces miss our marks against measured ones, which are rough, oxidised and full of defects. Our 52 barriers with HSE06's edges are a mean of 0.6 eV (28%) off, counting three that we couldn't calculate as wholly wrong, and their changes between electrodes 0.47 eV (94%), with 71% of signs right. In GaN the Fermi level always came out too near the valence band, by up to 1.2 eV. In our own tests, HSE06 in the whole stack differed from its edges alone by a mean of 0.15 eV, and by up to 0.7 (25%). An electrode twice as thick moved two stacks' barriers by up to 0.07 eV (3%), and Quantum ESPRESSO matched VASP's PBEsol barriers to a mean of 0.01 eV (under 1%). The barriers' changes on switching also miss our mark. Eight are a mean of 0.7 eV (130%) from measured ones, which is worse than guessing no change. SrRuO₃'s screening length on BaTiO₃ is 2.1 and 3.4 times two measured ones. An electrode twice as thick moved two stacks' changes by 0.05 eV (14 and 10%). The four built-in voltages that we checked against measurements were a mean of 1.3 V (about 190%) off, and two had the wrong sign. These energies have no measured values to be checked against. Faces of nearly the same energy can have very different barriers, and the search can miss a lower one. Between HfO₂, Hf₀.₅Zr₀.₅O₂ and ZrO₂ on one electrode, beyond the usual shift between those films, 30% of the barriers differed by over 0.25 eV (14% of their mean), and the worst by 2.5 eV, which can reverse the change on switching. So such a difference may come from the face that was found, and not from the film or electrode.", "numerical_checks": {"polarised_upwards": "The relaxation took 9 DFT points, and left a largest force of 0.029 eV/Å. With the faces' tails fitted, r²SCAN+rVV10's voltage across the film, as the top's barrier less the bottom's, is 0.97 V, where a plain line gives 0.75. A single point with spin, repeated with a tighter tolerance as it hadn't settled, ended with moments of up to 0.29 µB, on Ti, and an energy 0.059 eV a cell lower. A finer k-mesh moves PBEsol's barriers by up to 0.020 eV (0.5% of its gap), and the voltage across the film from 0.897 to 0.923 V (by 3%). Spin moves r²SCAN+rVV10's barriers by up to 0.021 eV (0.5% of its gap), and the voltage across the film from 0.965 to 0.997 V (by 3%).", "polarised_downwards": "The relaxation took 12 DFT points, and left a largest force of 0.029 eV/Å. With the faces' tails fitted, r²SCAN+rVV10's voltage across the film, as the top's barrier less the bottom's, is 1.01 V, where a plain line gives 0.85. A single point with spin, repeated with a tighter tolerance as it hadn't settled, ended with moments of up to 0.27 µB, on Ti, and an energy 0.047 eV a cell lower. A finer k-mesh moves PBEsol's barriers by up to 0.028 eV (0.7% of its gap), and the voltage across the film from 0.865 to 0.908 V (by 5%). Spin moves r²SCAN+rVV10's barriers by up to 0.008 eV (0.2% of its gap), and the voltage across the film from 1.006 to 1.012 V (by 1%)."}, "the_film's_bulk": {"lattice": "stress-free", "atoms_in_its_cell": 12, "that_cell's_r²SCAN+rVV10_edges_A": [5.245, 5.035, 5.057], "angles_deg": [90.0, 90.0, 90.0], "gaps_eV": {"r²SCAN+rVV10": 4.59, "PBEsol": 4.03, "LDA": 3.97, "RPBE": 4.14, "TASK": 5.33, "HSE06": 5.75}, "the_polar_phase's_r²SCAN+rVV10_polarisation_across_the_film_uC_per_cm2": 54.7, "its_PBEsol_optical_permittivity": 5.22}, "the_bottom_electrode": {"crystal": "rock-salt TiN", "face": "Ti-ended TiN(111)", "r²SCAN+rVV10_bulk_a_b_c_A": [4.222, 4.222, 4.222], "principal_strains_to_fit_the_film_percent": [1.4, 1.2], "atomic_planes": 7, "atoms_in_its_first_plane": {"Ti": 10}}, "the_top_electrode": {"crystal": "bcc W", "face": "W(110)", "r²SCAN+rVV10_bulk_a_b_c_A": [3.153, 3.153, 3.153], "principal_strains_to_fit_the_film_percent": [2.1, 0.3], "atomic_planes": 5, "atoms_in_its_first_plane": {"W": 11}}, "on_switching": {"about": "Each polarity has its own lowest interfaces, so these include any change in their bonding or registry, which a real electrode may not follow. The effective screening length is ε₀ times the barrier's change over the displacement field's, and is negative where that bonding outweighs the imperfect screening.", "the_bottom_electrode": {"electron_barrier_with_the_polarisation_pointing_away_less_towards_it_eV": {"r²SCAN+rVV10": 0.66, "PBEsol": 0.54, "LDA": 0.54, "RPBE": 0.59, "TASK": 0.77, "the_methods_agree_in_sign": "yes", "PBEsol_on_a_finer_k-mesh": 0.55, "r²SCAN+rVV10_with_spin": 0.65}, "r²SCAN+rVV10_effective_screening_length_A": 0.054}, "the_top_electrode": {"electron_barrier_with_the_polarisation_pointing_away_less_towards_it_eV": {"r²SCAN+rVV10": -0.62, "PBEsol": -0.58, "LDA": -0.56, "RPBE": -0.58, "TASK": -0.7, "the_methods_agree_in_sign": "yes", "PBEsol_on_a_finer_k-mesh": -0.57, "r²SCAN+rVV10_with_spin": -0.63}, "r²SCAN+rVV10_effective_screening_length_A": -0.051}, "built-in_voltage_as_the_top's_electron_barrier_less_the_bottom's_interpolated_to_no_displacement_field_V": {"r²SCAN+rVV10": 0.99, "PBEsol": 0.88, "LDA": 0.84, "RPBE": 0.92, "TASK": 1.12, "the_methods_agree_in_sign": "yes"}, "mean_of_the_two_electron_barriers_upwards_less_downwards_eV": {"r²SCAN+rVV10": 0.64, "PBEsol": 0.56, "LDA": 0.55, "RPBE": 0.58, "TASK": 0.74, "the_methods_agree_in_sign": "yes"}, "energy_polarised_upwards_less_downwards_J_per_m2": {"r²SCAN+rVV10": -0.83, "PBEsol": -0.68, "LDA": -0.59, "RPBE": -0.87, "the_methods_agree_in_sign": "yes", "PBEsol_on_a_finer_k-mesh": -0.67, "r²SCAN+rVV10_with_spin": -0.84}, "r²SCAN+rVV10_voltage_on_the_top_electrode_that_would_make_both_equally_stable_to_first_order_V": 0.77}, "polarised_upwards": {"outcome": "It stays polar, with 115% of the bulk's polarisation across its middle.", "between_the_outermost_cation_planes_A": 17.57, "barriers_at_the_bottom_and_top_eV": {"HSE06's edges on r²SCAN+rVV10's line-up": {"for_electrons": [1.48, 2.44], "for_holes": [4.31, 3.35]}, "r²SCAN+rVV10": {"for_electrons": [1.06, 2.02], "for_holes": [3.58, 2.61]}, "PBEsol": {"for_electrons": [0.85, 1.75], "for_holes": [3.21, 2.31]}, "LDA": {"for_electrons": [0.82, 1.68], "for_holes": [3.19, 2.33]}, "RPBE": {"for_electrons": [0.91, 1.82], "for_holes": [3.27, 2.36]}, "TASK": {"for_electrons": [1.31, 2.39], "for_holes": [4.06, 2.98]}, "PBEsol_on_a_finer_k-mesh": {"for_electrons": [0.85, 1.77], "for_holes": [3.22, 2.29]}, "r²SCAN+rVV10_with_spin": {"for_electrons": [1.03, 2.03], "for_holes": [3.6, 2.6]}}, "upward_field_in_the_film_MV_per_cm": {"r²SCAN+rVV10": 5.5, "PBEsol": 5.1, "LDA": 4.9, "RPBE": 5.2, "TASK": 6.2}, "r²SCAN+rVV10_in_the_middle": {"upward_polarisation_of_its_structure_at_no_field_uC_per_cm2": 63.1, "upward_displacement_field_uC_per_cm2": 65.6, "strain_across_the_film_percent": -0.4}, "r²SCAN+rVV10_cation_planes_from_the_bottom": {"height_A": [0.0, 2.49, 5.02, 7.54, 10.06, 12.58, 15.08, 17.57], "cations'_offset_above_their_layer's_anions_A": [null, 0.31, 0.32, 0.33, 0.33, 0.34, 0.34, null], "that_offset_in_the_bulk_A": [0.29, 0.29, 0.29, 0.29, 0.29, 0.29, 0.29, 0.29], "states_at_the_Fermi_level_per_eV_and_cation": [0.19, 0.0077, 0.0008, 6.6e-05, 5.2e-05, 0.00059, 0.0078, 0.2], "cations'_mean_Bader_charge_e": [2.24, 2.66, 2.67, 2.67, 2.67, 2.67, 2.66, 2.27]}, "r²SCAN+rVV10_interfaces": {"bottom": {"outermost_cations_to_the_electrode's_first_plane_A": 2.8, "that_plane's_buckling_A": 0.16, "outermost_non-metals'_heights_beyond_those_cations_A": {"O": [1.42, 1.48, 1.53, 1.56, 1.7, 1.71]}, "contacts_from_the_film_to_the_electrode": [{"pair": "O–Ti", "per_nm2": 22.7, "shortest_and_mean_A": [2.07, 2.15]}, {"pair": "Zr–Ti", "per_nm2": 12.6, "shortest_and_mean_A": [2.94, 3.44]}, {"pair": "Hf–Ti", "per_nm2": 13.9, "shortest_and_mean_A": [2.96, 3.48]}], "Bader_charge_of_the_electrode's_nearer_half_e_per_nm2": 6.23, "outermost_non-metals'_mean_Bader_charges_e": {"O": -1.4}, "search": "PET-MAD relaxed 192 structures, and DFT tried 4. In J/m² over the chosen one they had 0.05, 0.00, 0.08, 0.08 in r²SCAN+rVV10, roughly, and -0.01, 0.00, 0.02, 0.09 on PET-MAD."}, "top": {"outermost_cations_to_the_electrode's_first_plane_A": 2.54, "that_plane's_buckling_A": 0.33, "outermost_non-metals'_heights_beyond_those_cations_A": {"O": [0.27, 0.32, 0.41, 0.44, 0.49, 0.87]}, "contacts_from_the_film_to_the_electrode": [{"pair": "O–W", "per_nm2": 8.8, "shortest_and_mean_A": [2.03, 2.1]}, {"pair": "Zr–W", "per_nm2": 15.1, "shortest_and_mean_A": [2.8, 3.25]}, {"pair": "Hf–W", "per_nm2": 15.1, "shortest_and_mean_A": [2.83, 3.29]}], "Bader_charge_of_the_electrode's_nearer_half_e_per_nm2": -0.23, "outermost_non-metals'_mean_Bader_charges_e": {"O": -1.26}, "search": "PET-MAD relaxed 192 structures, and DFT tried 4. In J/m² over the chosen one they had 0.00, 0.08, 0.11, 0.12 in r²SCAN+rVV10, roughly, and 0.00, 0.07, 0.09, 0.11 on PET-MAD."}}, "r²SCAN+rVV10_structure": {"formula": "O96Hf24Zr24W55Ti40N30", "cell_A": [[5.245, 0.0, 0.0], [0.005, 15.105, 0.0], [-1.209, 1.595, 41.148]], "only_these_atoms_are_printed": "those from 0.7 Å inside the outermost cations' planes to 3.7 Å outside", "atoms_x_y_z_A": "Ti 3.42 11.96 -2.89; Ti 0.81 10.45 -2.87; Ti 0.75 13.51 -2.86; Ti 0.76 4.47 -2.81; Ti 3.42 2.87 -2.80; Ti 3.27 15.00 -2.79; Ti 0.68 1.41 -2.78; Ti 3.32 8.98 -2.77; Ti 3.37 5.93 -2.74; Ti 0.76 7.44 -2.73; O 1.72 12.02 -1.71; O 4.33 10.54 -1.70; O 4.24 1.28 -1.56; O 1.46 14.94 -1.53; O 4.14 13.53 -1.48; O 1.45 9.04 -1.42; Hf 5.11 14.99 -0.06; Zr 2.53 7.54 -0.03; Zr 2.56 2.44 -0.02; Hf 5.18 4.95 -0.01; Hf 5.21 9.90 0.05; Zr 2.59 12.55 0.07; O 3.47 5.88 0.62; O 0.82 1.49 0.68; O 0.84 6.58 0.70; Hf 0.09 7.44 17.53; Zr 2.83 10.07 17.55; Hf 0.19 2.57 17.56; Zr 2.76 4.87 17.56; Hf 0.25 12.63 17.56; Zr 2.91 14.77 17.64; O 2.21 12.01 17.84; O 4.82 10.75 17.88; O 0.83 5.61 17.97; O 3.41 6.74 18.00; O 4.18 1.12 18.06; O 1.55 1.19 18.44; W 2.21 12.23 19.95; W 4.98 10.75 19.97; W 0.81 5.30 19.98; W 3.28 6.74 20.04; W 1.41 2.59 20.11; W 4.15 1.22 20.13; W 1.62 14.93 20.13; W 4.54 13.56 20.14; W 3.73 3.95 20.15; W 2.68 9.44 20.27; W 0.34 8.10 20.28"}}, "polarised_downwards": {"outcome": "It stays polar, with 82% of the bulk's polarisation across its middle, though at a face it became distorted.", "between_the_outermost_cation_planes_A": 17.47, "barriers_at_the_bottom_and_top_eV": {"HSE06's edges on r²SCAN+rVV10's line-up": {"for_electrons": [0.82, 1.82], "for_holes": [4.91, 3.9]}, "r²SCAN+rVV10": {"for_electrons": [0.39, 1.4], "for_holes": [4.17, 3.17]}, "PBEsol": {"for_electrons": [0.31, 1.18], "for_holes": [3.69, 2.82]}, "LDA": {"for_electrons": [0.29, 1.12], "for_holes": [3.66, 2.83]}, "RPBE": {"for_electrons": [0.32, 1.24], "for_holes": [3.79, 2.87]}, "TASK": {"for_electrons": [0.53, 1.69], "for_holes": [4.77, 3.61]}, "PBEsol_on_a_finer_k-mesh": {"for_electrons": [0.3, 1.2], "for_holes": [3.7, 2.79]}, "r²SCAN+rVV10_with_spin": {"for_electrons": [0.38, 1.4], "for_holes": [4.18, 3.17]}}, "upward_field_in_the_film_MV_per_cm": {"r²SCAN+rVV10": 5.8, "PBEsol": 5.0, "LDA": 4.8, "RPBE": 5.3, "TASK": 6.6}, "r²SCAN+rVV10_in_the_middle": {"upward_polarisation_of_its_structure_at_no_field_uC_per_cm2": -44.9, "upward_displacement_field_uC_per_cm2": -42.2, "strain_across_the_film_percent": 0.3}, "r²SCAN+rVV10_cation_planes_from_the_bottom": {"height_A": [0.0, 2.31, 4.82, 7.36, 9.9, 12.43, 14.97, 17.47], "cations'_offset_above_their_layer's_anions_A": [null, -0.16, -0.24, -0.24, -0.24, -0.24, -0.23, null], "that_offset_in_the_bulk_A": [-0.29, -0.29, -0.29, -0.29, -0.29, -0.29, -0.29, -0.29], "states_at_the_Fermi_level_per_eV_and_cation": [0.3, 0.045, 0.0088, 0.00056, 0.0001, 0.00051, 0.0076, 0.12], "nearest_phase_of_each_pair_of_neighbouring_layers": ["distorted", "polar downwards", "polar downwards", "polar downwards", "polar downwards", "polar downwards", "polar downwards"], "cations'_mean_Bader_charge_e": [1.97, 2.54, 2.64, 2.67, 2.67, 2.67, 2.67, 2.41]}, "r²SCAN+rVV10_interfaces": {"bottom": {"outermost_cations_to_the_electrode's_first_plane_A": 2.64, "that_plane's_buckling_A": 0.19, "outermost_non-metals'_heights_beyond_those_cations_A": {"O": [1.26, 1.27, 1.28, 1.29, 1.47, 1.56]}, "contacts_from_the_film_to_the_electrode": [{"pair": "O–Ti", "per_nm2": 22.7, "shortest_and_mean_A": [2.09, 2.18]}, {"pair": "Hf–Ti", "per_nm2": 12.6, "shortest_and_mean_A": [2.87, 3.27]}, {"pair": "Zr–Ti", "per_nm2": 13.9, "shortest_and_mean_A": [2.89, 3.37]}], "the_film_is_reconstructed_here": "Its atoms under the outermost cations lie up to 0.9 Å from the bulk's sites.", "Bader_charge_of_the_electrode's_nearer_half_e_per_nm2": 5.9, "outermost_non-metals'_mean_Bader_charges_e": {"O": -1.41}, "search": "PET-MAD relaxed 192 structures, and DFT tried 4. In J/m² over the chosen one they had 0.00, 0.08, 0.08, 0.11 in r²SCAN+rVV10, roughly, and 0.00, 0.01, 0.04, 0.08 on PET-MAD."}, "top": {"outermost_cations_to_the_electrode's_first_plane_A": 2.76, "that_plane's_buckling_A": 0.22, "outermost_non-metals'_heights_beyond_those_cations_A": {"O": [1.08, 1.15, 1.17, 1.32, 1.34, 1.44]}, "contacts_from_the_film_to_the_electrode": [{"pair": "O–W", "per_nm2": 18.9, "shortest_and_mean_A": [2.08, 2.18]}, {"pair": "Zr–W", "per_nm2": 13.9, "shortest_and_mean_A": [2.91, 3.37]}, {"pair": "Hf–W", "per_nm2": 15.1, "shortest_and_mean_A": [2.91, 3.49]}], "Bader_charge_of_the_electrode's_nearer_half_e_per_nm2": 2.92, "outermost_non-metals'_mean_Bader_charges_e": {"O": -1.26}, "search": "PET-MAD relaxed 192 structures, and DFT tried 4. In J/m² over the chosen one they had 0.00, 0.04, 0.20, 0.16 in r²SCAN+rVV10, roughly, and 0.00, 0.04, 0.13, 0.14 on PET-MAD."}}, "r²SCAN+rVV10_structure": {"formula": "O96Hf24Zr24Ti40N30W55", "cell_A": [[5.245, 0.0, 0.0], [0.005, 15.105, 0.0], [-0.913, 4.874, 41.09]], "only_these_atoms_are_printed": "those from 0.7 Å inside the outermost cations' planes to 3.7 Å outside", "atoms_x_y_z_A": "N 2.91 7.56 -3.69; N 0.24 9.09 -3.69; Ti 3.78 0.04 -2.74; Ti 1.13 1.55 -2.71; Ti 1.12 13.62 -2.67; Ti 3.69 3.06 -2.67; Ti 1.16 7.59 -2.65; Ti 3.81 6.01 -2.64; Ti 1.08 4.59 -2.60; Ti 3.63 12.11 -2.59; Ti 3.75 9.06 -2.58; Ti 1.10 10.60 -2.55; O 2.01 0.04 -1.56; O 4.61 1.55 -1.47; O 4.48 13.81 -1.29; O 1.92 3.13 -1.28; O 1.92 12.12 -1.27; O 4.58 4.38 -1.26; Zr 2.77 5.01 -0.13; Hf 0.20 12.45 -0.03; Zr 2.74 10.10 -0.02; Hf 0.23 2.76 -0.01; Hf 0.12 7.72 0.02; Zr 3.08 15.02 0.18; O 4.47 8.52 16.79; Hf 0.15 5.08 17.37; Zr 2.71 7.58 17.45; Hf 0.19 0.06 17.47; Zr 2.87 12.52 17.51; Hf 0.23 10.20 17.51; Zr 2.83 2.45 17.52; O 4.69 1.74 18.55; O 1.99 10.87 18.62; O 4.60 11.78 18.64; O 1.90 0.90 18.79; O 1.06 6.41 18.81; O 3.88 5.14 18.91; W 0.84 2.45 20.12; W 5.24 7.99 20.13; W 2.27 9.30 20.14; W 4.28 13.35 20.17; W 3.73 0.88 20.18; W 2.80 6.60 20.19; W 1.38 14.62 20.28; W 0.30 5.08 20.28; W 3.13 3.77 20.33; W 4.61 10.56 20.34; W 1.85 12.06 20.35"}}, "run_times": ["r²SCAN+rVV10 relaxation of the film's bulk crystal in VASP (12 atoms): 974 s on 32 vCPUs (AMD EPYC).", "r²SCAN+rVV10, PBEsol, LDA, RPBE, TASK band edges of the film's bulk crystal in VASP (12 atoms): 110 s on 32 vCPUs (AMD EPYC).", "HSE06 band edges of the film's bulk crystal in VASP (12 atoms): 2,856 s on 32 vCPUs (AMD EPYC).", "r²SCAN+rVV10 Berry phases and PBEsol optical permittivity of the film's bulk crystal in VASP (12 atoms): 1,084 s on 32 vCPUs (AMD EPYC).", "r²SCAN+rVV10 relaxation of an electrode's bulk crystal in VASP, 2 runs (2 to 8 atoms): 181 to 752 s each on 16 vCPUs (AMD EPYC).", "search for an interface's structure with the learned potential PET-MAD, 4 runs (127 to 142 atoms): 578 to 835 s each on 32 vCPUs (AMD EPYC, Intel Xeon).", "first relaxation of a capacitor with the learned potential PET-MAD, 16 runs (163 to 269 atoms): 20 to 108 s each on 8 vCPUs (AMD EPYC, Intel Xeon).", "r²SCAN+rVV10 relaxation of a capacitor in VASP, with steps from PET-MAD, 17 runs (163 to 269 atoms): 1,349 to 16,898 s each on 32 vCPUs (AMD EPYC, Intel Xeon).", "search for the contact between two electrodes with the learned potential PET-MAD (125 atoms): 50 s on 32 vCPUs (Intel Xeon).", "r²SCAN+rVV10 single point of a capacitor in VASP, with Bader charges by critic2, 2 runs (269 atoms): 3,202 to 8,074 s each on 32 vCPUs (AMD EPYC).", "PBEsol, LDA, RPBE single points of a capacitor in VASP, 2 runs (269 atoms): 3,767 to 5,762 s each on 32 vCPUs (AMD EPYC, Intel Xeon).", "PBEsol single point of a capacitor in VASP, 2 runs (269 atoms): 3,394 to 4,461 s each on 32 vCPUs (AMD EPYC).", "r²SCAN+rVV10 single point of a capacitor with spin in VASP, 2 runs (269 atoms): 8,537 to 11,294 s each on 32 vCPUs (AMD EPYC).", "tighter r²SCAN+rVV10 single point of a capacitor with spin in VASP, 2 runs (269 atoms): 15,665 to 19,184 s each on 32 vCPUs (AMD EPYC).", "TASK single point of a capacitor in VASP, 2 runs (269 atoms): 3,348 to 4,432 s each on 32 vCPUs (AMD EPYC, Intel Xeon).", "r²SCAN+rVV10 band edges and Berry phase of a crystal that repeats the film's middle in VASP, 2 runs (12 atoms): 75 to 107 s each on 32 vCPUs (AMD EPYC, Intel Xeon)."]}